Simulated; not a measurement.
{"formula": "Na2MnSc2S6", "space_group": "C2/m", "property": "band gap", "method": {"name": "HSE06, without phonons or spin–orbit coupling", "program": "dft", "known_error": "In our tests on 44 magnetic insulators of 3d metals, HSE06 missed the measured gap, mostly an edge of absorption, by 0.7 eV on average, and was usually too wide."}, "notes": ["The least direct gap is taken within one spin.", "Coordinates of k are in the reciprocal axes of the conventional cell.", "The remaining notes are on the crystal's structure and ground state.", "r²SCAN can choose the wrong magnetic order, or give one to a crystal that really has none."], "caution": "The crystal's structure or ground state is in some doubt; see the notes after the results.", "structure": {"cell": {"a": 6.318, "b": 10.837, "c": 7.008, "beta": 107.54}, "sites": [["Na", "4g", 0, 0.1689, 0], ["Mn", "2c", 0, 0, 0.5], ["Sc", "4h", 0, 0.333, 0.5], ["S", "4i", 0.2402, 0, 0.2941], ["S", "8j", 0.2262, 0.156, 0.7077]], "relaxed_in": "r²SCAN", "starting_structure": "a calculated one from the Alexandria database"}, "values": {"band_gap_eV": 1.04, "gap_type": "indirect", "valence_top_at": "Γ", "conduction_bottom_at": "zone-boundary point k = (0.5, 0.5, 0)", "least_direct_gap_eV": 1.29, "least_direct_gap_at": "Γ"}, "ground_state": {"method": "r²SCAN", "program": "dft", "energy_above_hull_meV_per_atom": 56, "band_gap_eV": 0.79, "magnetic_order": "ferromagnetic", "kind_of_order_is_decided_in_this_method": false}, "notes_on_the_results": {"notes": ["Both edges belong to the majority spin.", "The remaining notes are on the crystal's structure and ground state.", "The magnetic order is undecided, since the lowest states are too close to rank with confidence.", "The gap depends on the order: in r²SCAN and on the same k-points, another state, with opposed spins and no net moment, has a gap that is 0.10 eV wider."]}, "run_times": {"this_property": ["HSE06 single point with band energies, 2 runs (11 atoms, 36 k-points, bands at 4 k-points, spin-polarised): 28 to 38 s each on 16 vCPUs (Intel Xeon).", "PBEsol+U single point, 6 runs (11 atoms, 18 k-points, spin-polarised): 8 to 11 s each on 4 vCPUs (Intel Xeon), summing to 56 s.", "PBEsol+U search for the lowest filling of the orbitals (11 atoms, 18 k-points, spin-polarised, light settings): 8 s on 4 vCPUs (Intel Xeon).", "Together these used 22 vCPU-minutes."]}}